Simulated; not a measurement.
{"formula": "Ta2Ni3S8", "space_group": "Pbam", "property": "point defect", "of": {"defect": "Ta on Ni's site", "site": ["Ni", "4g", 0.1484, 0.2681, 0]}, "method": {"name": "HSE06 supercell at one k-point, with the atoms held where r²SCAN left them after a search in PBEsol, and corrected for its size", "program": "VASP 6.6.1, with our DFT code for the band gap and the permittivities, and pydefect 0.10.1 for the correction"}, "notes": ["Charges from +3 to +1 were calculated, in a supercell of 78 atoms whose images lie 10.0 Å apart. There, at one mean-value k-point, away from Γ, VASP relaxed eleven defect structures with PBEsol, and then, with r²SCAN, the best at each charge that the defect held. A relaxation stops, often at its first step in the second functional, once it is predicted to gain under 4 meV more in the first or 8 meV in the second, and that gain is counted. One that runs out of steps may have up to 50 meV left. The size correction (after Kumagai and Oba) uses a static permittivity of 12.1 to 17.7 by axis. Of two sites it is on the one that is lowest at a charge of +3, by 0.73 eV in PBEsol. Its other charges were started only there, and on another site its levels may differ.", "Where Ta has a partly filled d or f shell, its levels are less sure, since its structures and spins come from semilocal functionals, and a hybrid too can misplace such a shell.", "Each charge's spin was chosen at a k-point that splits degenerate levels, and in PBEsol unless another came close there, so a higher one may be the true one. Only the nearest neighbours are listed, so longer bonds may be left out."], "caution": "Some of these results are doubtful; see the notes after them.", "structure": {"cell": {"a": 10.36, "b": 14.264, "c": 3.327}, "sites": [["Ni", "2a", 0, 0, 0], ["Ni", "4g", 0.1484, 0.2681, 0], ["Ta", "4h", 0.1888, 0.8742, 0.5], ["S", "4g", 0.015, 0.8455, 0], ["S", "4g", 0.2122, -0.0002, 0], ["S", "4h", 0.0788, 0.3604, 0.5], ["S", "4h", 0.2321, 0.7086, 0.5]], "relaxed_in": "r²SCAN", "starting_structure": "a measured one from the Crystallography Open Database"}, "values": {"host_band_gap_eV": 1.09, "stable_charges": [1, 0], "further_charges_may_be_stable": true, "transition_levels": [{"charges": "+1/0", "above_valence_band_eV": null, "below_conduction_band_eV": null}]}, "ground_state": {"method": "r²SCAN", "program": "our DFT code", "energy_above_hull_meV_per_atom": 0, "magnetic_order": "none"}, "notes_on_the_results": {"notes": ["VASP then ran HSE06 on three of the defect's structures and on the perfect cell, with the atoms held. Those are the states that were stable in r²SCAN or might become so, with any other spin that lay lowest in PBEsol but that neither of the two could hold, and the hybrid hasn't tested any other charge. The valence-band top is the perfect cell's highest level, moved by r²SCAN's step from its k-point to the true top, and the gap of 1.1 eV is HSE06's by our DFT code. These values leave out spin–orbit coupling, which hardly changes the ground state's gap.", "As the Fermi level rises through the gap, the defect's charge goes from +1 to 0. (+1/0) isn't settled: at a charge of 0, the search for a trapped electron found only one that has at most a quarter of its orbital on any one atom, and whose depth this method can't give. It isn't known whether the defect can turn negative.", "Counting from the valence-band top, the study from r²SCAN's energies, in the same gap, has (+1/0) not settled.", "At a charge of +1, it has 5 S at 2.36 to 2.48 Å, where Ni had 5 S at 2.24 to 2.34 Å, and lies 0.5 Å off the site.", "The remaining notes are on the crystal's structure and ground state.", "At its size, the gap in r²SCAN is typically 20 to 40% too narrow, by our tests, and can be under half the real one."], "on_the_method": {"known_error": "This sort of defect wasn't checked systematically, but donors' levels deeper than 0.1 eV were 0.3 eV from measured ones on average, and anion vacancies' 0.5 eV."}}, "run_times": {"this_property": ["Our DFT code, HSE06 single point with band energies (26 atoms, 32 k-points, bands at 6 k-points): 5.5 min on 32 vCPUs (AMD EPYC).", "Our DFT code, HSE06 single point (26 atoms, 32 k-points): 3.2 min on 32 vCPUs (AMD EPYC).", "Our DFT code, r²SCAN single point with band energies (26 atoms, 40 k-points, bands at 4 k-points): 34 s on 4 vCPUs (AMD EPYC).", "Our DFT code, r²SCAN DFPT Γ-point phonons, permittivity and Born charges with their ground state (26 atoms, 60 k-points, 144-point k-mesh for the density and further k-points of its own for the field's response): 17 s on one H100 GPU.", "pydefect, finite-size charge corrections, 20 runs: 2 to 4 s each on 4 vCPUs, summing to 56 s.", "Its runs, timed or not, include those on the perfect crystal, and the semilocal search for the defect's structures."]}}